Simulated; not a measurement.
{"defect": "Al in place of Ga", "place": "6.2 Å into the GaN from interface 1, the Ga face, (0001), of GaN under Al₀.₂₅Ga₀.₇₅N", "stack": "Al₀.₂₅Ga₀.₇₅N on GaN(0001)", "series": ["Al on the Ga site of GaN in a stack of Al₀.₂₅Ga₀.₇₅N on GaN(0001), by its depth at interface 1, the Ga face, (0001), of GaN under Al₀.₂₅Ga₀.₇₅N", "Al on the Ga site of GaN in a stack of Al₀.₂₅Ga₀.₇₅N on GaN(0001), by its depth at interface 2, the N face, (000-1), of GaN against Al₀.₂₅Ga₀.₇₅N"], "model": "The clean cell has 320 atoms and is 12.7 × 11.0 Å in the plane. It repeats 13 Å of GaN and 13 Å of Al₀.₂₅Ga₀.₇₅N, with no vacuum. The cell is a coherent (0001) superlattice of 13 Å of GaN and 13 Å of Al₀.₂₅Ga₀.₇₅N, with GaN's r²SCAN lattice constant in the plane (a = 3.184 Å). The Al₀.₂₅Ga₀.₇₅N is stretched by 0.7%. An alloy is ordered, so that each site's four neighbours have their sublattice's mean composition, and its band edges differ somewhat from a random one's. The stack has no carriers to screen its interfaces' polarisation charges, so each layer has a field, and there is no electron gas. It was built from the ideal lattices, and r²SCAN relaxed its atoms and its period.", "method": "Plane-wave PAW DFT in our DFT code, with waves that fade out about a cutoff of 510 eV and end at 561, the one k-point (¼, ¼, ¼) and 0.01 eV of Gaussian smearing. The meta-GGA r²SCAN and the screened hybrid HSE06 each relaxed all the atoms, at a fixed lattice. The learned potential PET-MAD, which knows no charge, relaxed 52 starts near this site and proposed 12 forms. Rough neutral single points, and then the relaxed states' orbitals, suggested which charges could be stable with the Fermi level between about -0.3 and 3.5 eV on HSE06's scale below. No charge past ±4 was tried, nor past ±2 in a cell that differs from the clean one only by an O atom or an added H. r²SCAN relaxed the likeliest forms, and some that were built by rule, with the charge +2, +1, 0 or −1. In each charge that it held, it also relaxed any new form among the lowest two that another learned potential found from those forms and 32 or more distortions. That search had two rounds, whose starts and forms are counted together, repeats included. The second had more and other distortions, and handed up to twice as many forms to r²SCAN. HSE06 relaxed the lowest of them and further starts, with the charge 0 or −1. Each charge's lowest state was then solved again, in every functional, with a free spin and a search for lower electronic states. A charge counts only if it stays at the defect. Its periodic images are removed by this study's own solution of Komsa and Pasquarello's model, with a Gaussian charge and a fitted dipole between layers of calculated permittivity, lined up at the far atoms. As a check, HSE06 relaxed each state again in a cell of twice the area, without that search. A layer's band edges are calculated apart, in the same functional on a k-mesh, and lined up by the potential at its inner atoms. They are the bulk material's, and lack a thin layer's confinement, though a monolayer's are those of the lone sheet. A crystal's have r²SCAN's shift from spin–orbit coupling, which nothing else has, and a glass's lie in the tails of its bands. No energy has vibrations or temperature.", "known_errors": "Against 10 measured levels of dangling bonds at Si and SiC under SiO₂, HSE06 was 0.58 eV off on average (28% of the gap). That failed our check, as it did no better between like cases than predicting no change. On Si its +1/0 levels were on average 0.31 eV too low (28%), and its 0/−1 levels 0.13 eV too high (12%). On SiC those of a C adatom over a second-layer C, which may not be the measured centre, were 2.01 eV too high (62%). Against 46 measured levels of main-group defects in bulk crystals, placed in the middle of such stacks' channels, HSE06 gave a value for 43, and was 0.13 eV off on average (7% of the gap). That missed our marks, but beat predicting no change between like cases. Against 24 measured levels of transition metals placed likewise, HSE06 was 0.18 eV off on average (13% of the gap). That passed our check. Against 7 measured valence offsets of heterojunctions, HSE06 was 0.12 eV off on average (23% of their size). That missed our marks, but beat predicting no change between like cases. HSE06's isotropic hyperfine couplings were a median of 22% from 9 measured ones. That missed our marks, but beat predicting no change between like cases. A 4×4 k-mesh moved r²SCAN's formation energies of seven defects by up to 0.03 eV (about 1%) in a stack on Si that is 12 Å wide, and a Si vacancy's by 0.18 eV (about 5%) in one of 11 Å. The search for forms had one round unless the method says two, and it can miss a lower one, above all in a glass. After one round, a harder search put some charge over 0.1 eV lower in r²SCAN in 18 of 70 random defects, by 0.55 eV on average (19% of those formation energies) and up to 1.3. After two, a third round did so in 8 of 50 others, by 0.47 eV on average (23% of those formation energies) and up to 1.0. A state with fewer than two unpaired electrons had our DFT code's light search for lower electronic states, and its standard one lowered none of 180 such states. In 139 defects, VASP's r²SCAN levels on the same structures differed by 0.02 eV on average (0.8% of the first layer's HSE06 gap).", "notes": ["None of the other charges that were tried gave HSE06 a deep level in that range. This cell can't show a shallow level."], "conventions": "Edges, levels and orbitals count from each functional's own valence edge of GaN, where that layer comes nearest to the defect. A formation energy has the Fermi level there, and exchanges atoms with fcc Al and α-Ga. A solid element has its r²SCAN structure, a dense k-mesh, and no spin unless it's Cr, Mn, Fe, Co or Ni. A hybrid's energy for a metal is a doubtful zero, as the program often warned there of an unstable state, and its search lowered Co and Ni by 0.1 to 0.3 eV an atom. Atoms keep their numbers in the clean stack. The near atoms' places count from the defect's centre, with z across the layers. Each is at its periodic image nearest that, so a bond may cross the cell's edge. An IAO charge is an atom's charge in our DFT code's intrinsic atomic orbitals.", "the_site_in_the_clean_stack_in_HSE06": {"atoms": [{"atom": "Ga85", "bonds_angstrom": ["N 1.945", "N 1.945", "N 1.945", "N 1.956"], "bond_angles_degrees": [109.0, 109.1, 109.1, 109.8, 109.9, 109.9], "iao_charge": 0.85}]}, "band_edges_eV": {"HSE06": {"GaN": {"valence": 0.0, "conduction": 3.21}, "Al₀.₂₅Ga₀.₇₅N": {"valence": -0.27, "conduction": 3.44}}, "HISS": {"GaN": {"valence": 0.0, "conduction": 4.06}, "Al₀.₂₅Ga₀.₇₅N": {"valence": -0.3, "conduction": 4.29}}, "TASK": {"GaN": {"valence": 0.0, "conduction": 3.11}, "Al₀.₂₅Ga₀.₇₅N": {"valence": -0.28, "conduction": 3.39}}, "r²SCAN": {"GaN": {"valence": 0.0, "conduction": 2.36}, "Al₀.₂₅Ga₀.₇₅N": {"valence": -0.26, "conduction": 2.63}}, "G₀W₀ from HSE06, in the bulk crystal, on HSE06's scale, with no like correction to the defect's levels": {"known_error": "G₀W₀'s edges aren't shown to be better than the hybrids'. It has no vertex terms or vibrations, its gap of Si is 1.41 eV, or 26% over the 1.12 measured at room temperature, and a start from r²SCAN made seven crystals' gaps 6 to 15% narrower.", "GaN": {"valence": -0.8, "conduction": 3.11}, "Al₀.₂₅Ga₀.₇₅N": {"valence": -1.1, "conduction": 3.38}}}, "lowest held charges as the Fermi level rises through the gap of GaN": {"HSE06": ["0"], "HISS": ["0"], "TASK": ["0"], "r²SCAN": ["0"]}, "charge_states": [{"charge": "0", "formation_energy_eV": {"HSE06": -1.87, "HISS": -1.94, "r²SCAN": -1.93}, "in_HSE06": {"net_spin_moment_mu_B": 0, "atoms": [{"atom": "Al321", "bonds_angstrom": {"N79": 1.895, "N73": 1.895, "N65": 1.895, "N101": 1.906}, "bond_angles_degrees": [108.9, 109.0, 109.0, 110.0, 110.0, 110.0], "iao_charge": 1.08}], "new_bonds_angstrom": {"N65–Al321": 1.9, "N73–Al321": 1.9, "N79–Al321": 1.89, "N101–Al321": 1.91}, "largest_move_of_a_host_atom_angstrom": {"within 5 Å": 0.05, "beyond": 0.0}, "included_correction_for_periodic_images_eV": 0.0, "near_atoms_angstrom": {"Al321": [0.0, 0.0, 0.0], "N79": [0.0, -1.79, -0.62], "N73": [-1.55, 0.9, -0.62], "N65": [1.55, 0.9, -0.61], "N101": [0.0, 0.0, 1.91], "Ga49": [1.59, 0.92, -2.58], "Ga57": [-1.59, 0.92, -2.58], "Ga63": [0.0, -1.83, -2.58], "Ga113": [1.59, 0.92, 2.58], "Ga121": [-1.58, 0.91, 2.59], "Ga127": [0.0, -1.83, 2.59], "Ga92": [-1.59, -2.75, 0.0], "Ga83": [1.59, -2.75, 0.0], "Ga81": [-1.59, 2.75, 0.0], "Ga94": [-3.17, 0.0, 0.0], "Ga89": [1.59, 2.75, 0.0], "Ga93": [3.17, 0.0, 0.0]}}, "change of HSE06's formation energy in a cell of twice the area, eV": 0.0}], "to_add_to_HSE06's_formation_energies_eV": {"with Ga from GaN that is in equilibrium with the element N": -1.12}, "charges_tried_and_not_held": {"HSE06": {"−1": "an electron lay in the stack's own empty states, wholly or in part"}, "r²SCAN": {"+2": "a hole lay in the stack's own filled states, wholly or in part", "+1": "a hole lay in the stack's own filled states, wholly or in part", "−1": "an electron lay in the stack's own empty states, wholly or in part"}}, "agreement_of_the_functionals": {"formation_energies_of_one_sign": "1 of 1"}, "run_times": ["r²SCAN relaxation in our DFT code, 7 runs (320 atoms): 90 to 229 s each on 16 vCPUs (AMD EPYC, Intel Xeon 6975P-C).", "search of the defect's forms with the learned potential PET-MAD, 2 runs (320 atoms): 201 to 286 s each on 16 vCPUs (AMD EPYC).", "r²SCAN single point with a search for lower states in our DFT code, 2 runs (320 atoms): 120 to 291 s each on 32 vCPUs (AMD EPYC, Intel Xeon).", "r²SCAN rough single points on the proposed forms in our DFT code, 2 runs (320 atoms): 253 to 277 s each on 16 vCPUs (Intel Xeon).", "r²SCAN relaxation in our DFT code, 3 runs (320 atoms): 164 to 614 s each on 32 vCPUs (AMD EPYC, Intel Xeon).", "relaxations with a learned potential, and not DFT, 2 runs (320 atoms): 6 to 11 s each on one shared H100.", "HSE06 relaxation in our DFT code, 3 runs (320 atoms): 226 to 610 s each on 32 vCPUs (AMD EPYC, Intel Xeon).", "HSE06 single point with a search for lower states in our DFT code (320 atoms): 52 s on one H200.", "HSE06 single point with a search for lower states in our DFT code (320 atoms): 52 s on one H100.", "HISS single point with a search for lower states in our DFT code (320 atoms): 66 s on one H100.", "HISS single point with a search for lower states in our DFT code (320 atoms): 78 s on one H200.", "TASK single point with a search for lower states in our DFT code (320 atoms): 16 s on one H100.", "TASK single point with a search for lower states in our DFT code (320 atoms): 158 s on 32 vCPUs (AMD EPYC).", "HSE06 relaxation in our DFT code (640 atoms): 900 s on 60 vCPUs (AMD EPYC).", "HSE06 relaxation in our DFT code (640 atoms): 44 s on one H100."]}